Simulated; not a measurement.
{"formula": "CuMgO2", "space_group": "I4_1/amd", "property": "lattice thermal conductivity", "of": {"temperature_K": 300}, "method": {"name": "the phonons' Boltzmann equation with three-phonon, four-phonon and isotope scattering but none by spins, and wave-like tunnelling between branches, on forces from r²SCAN", "program": "The DFT code, phono3py 4.13 and FourPhonon 1.3, with our own scripts for the force constants", "known_error": "In our test of r²SCAN near 300 K on 44 crystals that are bonded in three dimensions, it lay typically 13% above single crystals' measured values and 50% above polycrystals', and one in ten was off by a factor of 2. None of those was a metal or a magnet, or held hydrogen."}, "notes": ["The conductivity is a mean over directions, for the perfect lattice as it is at 0 K, whether or not that survives to this temperature.", "The force constants were fitted to the forces in 48 randomly displaced supercells, with Born charges found by perturbation theory with PBEsol+U, on the crystal as relaxed in that, with a U of 7 eV on Cu.", "The strongest bonds set the cubic forces' share, which says little of a loosely held atom.", "The carriers' medians are weighted by the heat that each mode carries, and that of the free path needn't be the product of the other two. These medians follow whichever modes still carry the heat, so more scattering can raise them.", "The carriers' speed along a direction is only its part that way, and the figures that name no direction are of the mean.", "Branches are counted from the lowest at each wavevector.", "The phonons' mesh has 1,210 wavevectors, and a listed mode's share of the heat is that of all its equivalent wavevectors together. The modes nearest Γ also stand for the longer waves that the mesh misses, so their shares, and those of the lowest frequencies, depend on the mesh.", "Tunnelling between branches is in the conductivity, and is left out of the shares of the heat and of the medians.", "The crystal is taken as perfectly ordered, and any mixing of its elements on one kind of site, as in a solid solution, would usually lower the conductivity, and greatly if their masses differ widely.", "The heat capacity and the diffusivity too are the vibrations' alone.", "Wavevectors q are in the reciprocal axes of the conventional cell.", "The remaining notes are on the crystal's structure and ground state.", "r²SCAN can choose the wrong magnetic order, or give one to a crystal that really has none."], "caution": "The crystal's structure or ground state is in some doubt; see the notes after the results.", "structure": {"origin_choice": 2, "cell": {"a": 4.013, "c": 9.468}, "sites": [["Cu", "4a", 0, 0.75, 0.125], ["Mg", "4b", 0, 0.25, 0.375], ["O", "8e", 0, 0.25, 0.1423]], "relaxed_in": "r²SCAN", "starting_structure": "a calculated one from the Alexandria database"}, "values": {"conductivity_W_per_m_K": 20, "conductivity_by_axis_W_per_m_K": {"a": 26, "b": 26, "c": 9.4}, "isotopically_pure_conductivity_W_per_m_K": 21, "conductivity_in_100_nm_grains_W_per_m_K": 9.8, "conductivity_by_axis_within_one_100_nm_grain_W_per_m_K": {"a": 13, "b": 13, "c": 3.5}, "frequency_below_which_heat_is_carried_in_100_nm_grains_cm-1": {"50%": 147, "90%": 396}, "percent_of_heat_by_the_lowest_three_branches_in_100_nm_grains": 51, "lattice_thermal_diffusivity_mm2_per_s": 6.0, "isochoric_heat_capacity_MJ_per_m3_K": 3.43, "heat_carriers": {"median_free_path_nm": 130, "median_speed_km_per_s": 4.0, "median_lifetime_ps": 25, "percent_of_heat_capacity_that_carries_half_the_heat": 0.29}, "heat_carriers_along_the_best_direction": {"median_speed_km_per_s": 3.8, "median_lifetime_ps": 18, "percent_of_heat_capacity_that_carries_half_the_heat": 0.16}, "heat_carriers_along_the_worst_direction": {"median_speed_km_per_s": 3.1, "median_lifetime_ps": 110, "percent_of_heat_capacity_that_carries_half_the_heat": 0.04}, "frequency_below_which_heat_is_carried_cm-1": {"50%": 77, "90%": 308}, "percent_of_heat_by_frequency_cm-1": {"0 to 50": 39, "50 to 100": 25, "100 to 150": 12, "150 to 200": 10, "200 to 250": 2, "250 to 300": 1, "300 to 350": 3, "350 to 400": 3, "over 400": 4}, "percent_of_heat_by_branch": {"1": 19, "2": 43, "3": 14, "4": 4, "5": 3, "6": 4, "7 to 24": 14}, "modes_that_carry_the_most_heat": [{"branch": 2, "at": "q = (1/11, 0, 0)", "equivalent_wavevectors": 4, "frequency_cm-1": 40, "speed_km_per_s": 5.2, "lifetime_ps": 340, "percent_of_heat": 15.6}, {"branch": 2, "at": "q = (1/11, 0, 1/5)", "equivalent_wavevectors": 8, "frequency_cm-1": 48, "speed_km_per_s": 4.8, "lifetime_ps": 130, "percent_of_heat": 8.5}, {"branch": 1, "at": "q = (1/11, 0, 0)", "equivalent_wavevectors": 4, "frequency_cm-1": 29, "speed_km_per_s": 3.8, "lifetime_ps": 230, "percent_of_heat": 5.7}, {"branch": 2, "at": "q = (2/11, 0, 1/5)", "equivalent_wavevectors": 8, "frequency_cm-1": 83, "speed_km_per_s": 4.9, "lifetime_ps": 63, "percent_of_heat": 3.3}, {"branch": 1, "at": "q = (0, 0, 1/5)", "equivalent_wavevectors": 2, "frequency_cm-1": 27, "speed_km_per_s": 3.8, "lifetime_ps": 290, "percent_of_heat": 3.2}, {"branch": 2, "at": "q = (0, 0, 1/5)", "equivalent_wavevectors": 2, "frequency_cm-1": 27, "speed_km_per_s": 3.8, "lifetime_ps": 290, "percent_of_heat": 3.2}, {"branch": 2, "at": "q = (2/11, 0, 0)", "equivalent_wavevectors": 4, "frequency_cm-1": 78, "speed_km_per_s": 5.0, "lifetime_ps": 89, "percent_of_heat": 2.6}, {"branch": 1, "at": "q = (1/11, 1/11, 0)", "equivalent_wavevectors": 4, "frequency_cm-1": 41, "speed_km_per_s": 3.8, "lifetime_ps": 99, "percent_of_heat": 2.1}], "heat_capacity_weighted_anharmonic_linewidth_percent_of_frequency": 2.2, "cubic_forces_at_classical_thermal_displacements_percent_of_harmonic": 17, "four_phonon_percent_of_heat_carrying_phonons_scattering": 12, "tunnelling_percent_of_conductivity": 3}, "ground_state": {"method": "r²SCAN", "program": "dft", "energy_above_hull_meV_per_atom": 67, "magnetic_order": "antiferromagnetic"}, "notes_on_the_results": {"notes": ["The forces are those of the antiferromagnetic state that was calculated, at 0 K. Its spins then have less symmetry than the crystal, so the fit averages the force constants over their domains, and misses the harmonic forces by 0.9%. Heat that the spins carry is left out, and so is their scattering of phonons. That scattering would lower the lattice's part, above all where the spins are disordered. In our test at 300 K, MnF₂, MnO and MnTe, and NiO and Fe₂O₃ with a U, came out at 0.7 to 1.4 times their measured conductivities, but Cr₂O₃ at 3.4 times.", "The conductivity would be 17% higher without four-phonon scattering, and 1% lower in the relaxation-time approximation.", "Our own correction for the longest sound waves, which phono3py's mesh samples poorly, gives 18% of the conductivity.", "The grains' walls are taken to scatter every phonon. The conductivity in grains includes 0.63 W/(m K) of tunnelling, which was calculated again with the walls' scattering added to the modes' widths. The values by axis within one grain include tunnelling.", "Tunnelling isn't calculated again for the mean values without four-phonon scattering and with one isotope of each element, but is held at 0.62 W/(m K).", "By the fitted force constants, the lowest optical mode at Γ is 132 cm⁻¹, moving the atoms mostly along c, with 96% of its kinetic energy on Cu; and the lowest mode of the waves that double the cell, at the zone-boundary point q = (0, 0, 1), is 109 cm⁻¹, moving the atoms mostly along c, with 93% of its kinetic energy on Cu. A mode can be low because its atoms are heavy, so these shares needn't show which atom is held most loosely.", "A separate calculation of its harmonic spectrum, by frozen waves, found no imaginary mode at its own wavevectors.", "The remaining notes are on the crystal's structure and ground state.", "Another structure of this formula, one from the Materials Project in space group Cmme, lies 29 meV per atom below the crystal.", "Without a U, the gap in r²SCAN of a compound with moments on an open d shell can be several times too narrow."]}, "run_times": {"this_property": ["Drawing of randomly displaced supercells: 1 s on 4 vCPUs (Intel Xeon).", "r²SCAN single point, 52 runs (spin-polarised): from 13 s (48 atoms, 12 k-points) to 55 s (80 atoms, 18 k-points) on 16 vCPUs (AMD EPYC), summing to 22 min.", "PBEsol+U single point, 4 runs (16 atoms, spin-polarised): from 8 s (36 k-points, light settings) to 12 s (60 k-points) on 4 vCPUs (AMD EPYC), summing to 40 s.", "PBEsol+U single point (16 atoms, 240 k-points, spin-polarised): 12 s on 16 vCPUs (AMD EPYC).", "PBEsol+U search for the lowest filling of the orbitals, 2 runs (16 atoms, 3×3×3 k-mesh, spin-polarised, light settings): 5 to 10 s each on 4 vCPUs (AMD EPYC).", "PBEsol+U relaxation (16 atoms, 60 k-points, spin-polarised, 6 steps): 12 s on 16 vCPUs (AMD EPYC).", "PBEsol+U single point with band energies, 2 runs (16 atoms, 240 k-points, spin-polarised): 11 s (bands at 5 k-points) and 19 s (bands at 122 k-points) on 16 vCPUs (AMD EPYC).", "PBEsol+U DFPT permittivity and Born charges with their ground state (16 atoms, 144 k-points, further k-points of its own for the field's response, spin-polarised): 48 s on 16 vCPUs (AMD EPYC).", "phono3py and FourPhonon, phonon Boltzmann transport with three-phonon scattering and randomly sampled four-phonon processes, after a fit of force constants to given forces (8 atoms, 1,210 three-phonon q-points): 5.8 min on 16 vCPUs (Intel Xeon).", "Together these used 7.9 vCPU-hours."]}}